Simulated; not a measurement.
{"formula": "Sr2CaGaO", "space_group": "P4/mmm", "property": "Bader charges", "method": {"name": "r²SCAN+rVV10, with Bader's analysis of the density", "program": "our DFT code", "known_error": "In our tests on over 100 crystals, our DFT code's and VASP's mean charges of an element differed by 0.01 e in the median, and by about 0.3 e at most, in perchlorates, where our DFT code's match a calculation with all the electrons."}, "notes": ["A Bader charge is not an oxidation state: in a salt it's usually smaller, and in an alloy it also counts how the atoms share the space.", "Our own script averages the atoms' charges, and gives any maximum of the density on a bond between two like atoms of a non-metal or metalloid to those atoms.", "Electrons between the atoms, as in an electride, count as an atom's unless the density has a maximum there."], "caution": "The crystal's structure or ground state is in some doubt; see the notes after the results.", "values": {"mean_charges_e": {"Sr": 1.29, "Ca": 1.31, "Ga": -2.32, "O": -1.56}, "mean_basin_volumes_Å3": {"Sr": 20.7, "Ca": 15.8, "Ga": 50.9, "O": 16.4}}, "structure": {"cell": {"a": 5.192, "c": 4.615}, "sites": [["Sr", "2e", 0, 0.5, 0.5], ["Ca", "1a", 0, 0, 0], ["Ga", "1c", 0.5, 0.5, 0], ["O", "1b", 0, 0, 0.5]], "relaxed_in": "r²SCAN+rVV10", "starting_structure": "a calculated one from the Alexandria database"}, "ground_state": {"method": "r²SCAN+rVV10", "program": "our DFT code", "energy_above_hull_meV_per_atom": 70, "magnetic_order": "antiferromagnetic"}, "notes_on_the_results": {"notes": ["The remaining notes are on the crystal's structure and ground state.", "Only some starts reach its moments, and DFT often gives such a metal moments that the real one lacks, so this one's may not be real."]}, "run_times": {"this_property": ["Our DFT code, r²SCAN+rVV10 single point with Bader charges, 2 runs (10 atoms, 384 k-points, spin-polarised): 24 to 36 s each on 16 vCPUs (AMD EPYC)."]}}